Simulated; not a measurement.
{"material": "amorphous Sb₁₈Se₅₃S₂₉", "nominal_atomic_percent": {"S": 29.0, "Sb": 18.0, "Se": 53.0}, "how_its_cells_were_made": "A learned potential (a NEP) cooled 6 melts of about 100 atoms (starting temperature 1200 K) at 0.7 K/ps, under 0.3 GPa, and another, PET-MAD, annealed them. VASP, in r²SCAN+rVV10 without spin, then relaxed each glass's atoms and volume at 0 K. The melts were cooled under a load, which was chosen to bring six trial glasses near their measured densities. So fast a quench leaves more disorder than a real glass has, and the composition may really crystallise or unmix.", "cell": "Number 2 of 6. One cell's values scatter about the glass's.", "atoms_in_the_cell": {"S": 29, "Sb": 18, "Se": 53}, "structure": {"method": "A learned potential's quench, last relaxed in r²SCAN+rVV10 by our DFT code.", "cubic_cell_side_angstrom": 14.274, "positions_angstrom": {"S": [[0.59, 2.52, 2.85], [10.77, 13.44, 8.88], [4.31, 11.43, 1.34], [11.55, 3.84, 1.57], [5.43, 5.83, 14.27], [3.49, 3.99, 4.09], [3.33, 0.33, 1.56], [6.51, 4.13, 11.28], [13.21, 1.43, 9.67], [4.86, 9.49, 1.71], [10.73, 12.48, 12.2], [7.33, 8.04, 4.47], [9.16, 5.55, 13.69], [12.96, 5.65, 13.25], [7.79, 12.6, 10.83], [5.17, 2.48, 8.07], [12.34, 1.69, 13.11], [5.3, 6.25, 9.01], [3.3, 7.73, 6.7], [2.73, 0.31, 7.56], [1.26, 12.71, 10.31], [0.79, 12.22, 0.01], [12.71, 12.48, 11.93], [5.39, 10.26, 12.57], [2.71, 4.19, 9.9], [7.82, 1.39, 9.51], [0.3, 7.0, 10.47], [2.28, 7.39, 1.74], [12.05, 10.12, 9.55]], "Sb": [[10.06, 6.83, 1.3], [2.2, 4.12, 1.95], [7.1, 3.69, 8.89], [2.22, 0.93, 3.71], [4.55, 8.95, 4.11], [13.31, 10.22, 3.88], [11.09, 4.01, 13.35], [9.89, 11.38, 9.95], [5.43, 8.42, 7.8], [9.8, 1.41, 10.9], [0.36, 4.7, 9.43], [8.85, 14.1, 0.28], [13.17, 13.2, 9.58], [1.8, 9.73, 6.72], [3.4, 4.2, 7.52], [11.28, 9.56, 7.26], [2.28, 0.67, 9.97], [6.3, 6.55, 11.23]], "Se": [[11.96, 11.93, 6.13], [14.07, 8.38, 5.63], [8.02, 2.57, 5.35], [10.12, 4.08, 10.7], [13.34, 9.23, 1.39], [8.72, 5.49, 3.17], [11.2, 6.19, 7.94], [1.14, 10.36, 1.05], [8.79, 9.16, 11.58], [10.69, 9.04, 13.08], [9.43, 10.15, 0.41], [2.39, 7.65, 13.83], [5.72, 11.94, 13.94], [4.03, 1.97, 12.74], [5.48, 4.77, 3.44], [8.86, 10.43, 7.75], [9.63, 3.39, 2.47], [6.86, 6.82, 6.22], [11.37, 3.94, 8.61], [6.22, 10.45, 5.42], [3.56, 10.83, 11.35], [2.61, 10.78, 4.46], [6.18, 1.14, 5.03], [4.72, 12.16, 6.41], [10.12, 5.86, 5.85], [4.47, 0.16, 11.3], [12.6, 6.88, 11.43], [8.03, 8.4, 1.18], [11.22, 12.3, 2.26], [0.67, 5.36, 7.01], [6.25, 11.95, 9.49], [12.83, 3.4, 5.97], [6.34, 13.38, 7.56], [13.85, 13.61, 1.3], [5.75, 4.02, 1.22], [6.6, 13.76, 3.42], [10.81, 9.21, 4.01], [9.66, 1.29, 6.53], [8.67, 2.09, 13.28], [12.08, 5.21, 4.67], [0.28, 13.4, 3.51], [13.97, 1.89, 11.71], [0.56, 6.09, 2.29], [3.32, 8.94, 10.16], [1.73, 2.19, 6.91], [6.59, 0.6, 1.34], [13.95, 12.49, 7.15], [9.57, 11.21, 3.73], [11.6, 1.42, 5.25], [8.58, 7.4, 10.08], [3.51, 5.67, 13.14], [10.4, 0.21, 2.35], [2.27, 1.25, 14.11]]}}, "density": {"method": "The volume that VASP's r²SCAN+rVV10 gave after the learned potential's quench.", "known_error": "It was about 4% under the measured density in 32 chalcogenide glasses and films.", "g_per_cm3": 4.17}, "thermal_conductivity": {"method": "Calculated by the harmonic theory of Allen and Feldman, in r²SCAN+rVV10 without spin, by our plane-wave PAW DFT code. That relaxed the cell's atoms again at its volume, to 0.003 eV/Å, and found its force constants by perturbation theory, at 300 eV and Γ. They were interpolated to 4×4×4 wavevectors. The long-ranged forces of the Born charges are left out in this cell, where the filled and empty levels at that k-point, which may be a defect's, lie within 0.5 eV, and the levels there are smeared by 0.05 eV. A mode's diffusivity sums its couplings to the others by the heat flux, and we gave that sum's delta function a Gaussian's standard deviation of 0.39 meV, which is four spacings of the lower half of the modes. The modes have Bose–Einstein statistics, and the structure is frozen at every temperature. Anharmonicity, the long free paths of sound waves, any electrons' heat and a film's interfaces are left out.", "known_error": "It usually reads low, and it failed its check on changes. For about 35 chalcogenide glasses and films at room temperature, it gave a median of about 0.75 of the measured value, and 0.6 to 1.15 for eight in ten. Most bulk selenides read about 0.7, as did Ge₂Sb₂Te₅, the best-measured film, while one laboratory's films and two Te-rich glasses mostly read high. It followed the changes among bulk Ge–Ga–Se glasses, but among like tellurides it did worse than assuming none. Other temperatures are unchecked, and many such glasses soften or crystallise below 600 K.", "at_300_k_w_per_m_k": 0.135, "along_x_y_and_z_at_300_k_w_per_m_k": [0.13, 0.127, 0.149], "by_temperature_w_per_m_k": {"100 K": 0.125, "150 K": 0.131, "200 K": 0.133, "250 K": 0.135, "300 K": 0.135, "400 K": 0.136, "500 K": 0.136, "600 K": 0.137}}, "run_times": ["r²SCAN+rVV10 relaxation, perturbation theory and Allen–Feldman sums in our DFT code (100 atoms): 761 s on 16 vCPUs (AMD EPYC)."]}